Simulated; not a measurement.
{"formula": "Sr2AgGa2", "space_group": "Amm2", "property": "orbital make-up of the electronic states", "method": {"name": "r²SCAN, with Löwdin's projections of the states", "program": "our DFT code", "known_error": "In our tests on 61 crystals, our DFT code and VASP agreed within 0.05 eV on a centre and 1 point on a share nine times in ten, but another choice of orbitals often changes a share by 10 to 60% of itself, and typically moves a centre by 0.1 eV, or by 0.3 for an early metal's d and 0.7 for a metal's p."}, "notes": ["Our DFT code projects the states on free atoms' orbitals, made orthogonal by Löwdin's method, and our own script averages over energy, so counts and shares are approximate.", "A shell's centre is the mean energy of the middle 80% of its filled states, over all its element's atoms, and its marks are the means around their 10% and 90% points. Its count includes its share of the bonds, so a formally empty shell has one too.", "Energies are from the Fermi level, and states are counted down to −12 eV, or −17 for Ga 4s and Ga 4p. A shell may have gaps between its marks, so its centre is a mean and needn't be a level. Weight in a distant band can pull a mark far out, and the centre too.", "Densities of states are of both spins, and are converged to about 5%, except beside narrow peaks and in dips. Those at the Fermi level are averaged over about 0.1 eV, so beside a steep edge they take in its tail.", "The rest of the states lies in shells that aren't named, such as most elements' outer s, or in no orbital, as between the atoms. Most metals' empty p shells aren't projected on, so their neighbours' counts and shares take in part of that weight.", "The empty d shell of Sr is projected on for the shares, and not for the counts.", "The d shell of Sr is wide enough to take in part of the neighbours' states, so its weight at the Fermi level can be too high."], "values": {"filled_shells": {"Ag 4d": {"electrons_per_atom": 9.8, "centre_eV": -5.08, "lower_mark_eV": -5.5, "upper_mark_eV": -4.6}, "Ga 4s": {"electrons_per_atom": 1.5, "centre_eV": -5.85, "lower_mark_eV": -7.3, "upper_mark_eV": -2.5}, "Ga 4p": {"electrons_per_atom": 2.7, "centre_eV": -1.48, "lower_mark_eV": -4.7, "upper_mark_eV": -0.3}}, "states_at_the_fermi_level_per_eV_per_atom": 0.47, "mean_states_per_eV_per_atom_in_ranges_from_the_fermi_level": {"−1.5 to 0 eV": 0.58, "−0.3 to 0 eV": 0.55, "0 to 0.3 eV": 0.4, "0 to 1.5 eV": 0.53}, "shares_at_the_fermi_level_percent": {"Ga 4p": 55, "Sr 4d": 33, "Ga 4s": 3, "Ag 4d": 2, "the rest": 7}, "states_at_the_fermi_level_per_eV_per_atom_of_its_element": {"Sr 4d": 0.39, "Ag 4d": 0.047, "Ga 4s": 0.031, "Ga 4p": 0.65}}, "structure": {"cell": {"a": 4.011, "b": 4.665, "c": 14.269}, "sites": [["Sr", "2a", 0, 0, 0], ["Sr", "2a", 0, 0, 0.2441], ["Ag", "2b", 0.5, 0, 0.4249], ["Ga", "2b", 0.5, 0, 0.6257], ["Ga", "2b", 0.5, 0, 0.8177]], "relaxed_in": "r²SCAN", "starting_structure": "a calculated one from the Alexandria database"}, "ground_state": {"method": "r²SCAN", "program": "our DFT code", "energy_above_hull_meV_per_atom": 123, "magnetic_order": "none"}, "notes_on_the_results": {"notes": ["Within 1.5 eV of the Fermi level the density of states, per eV and atom and averaged over about 0.1 eV, is highest (0.77) at −0.65 eV. It stays above half of that from −1.13 to +0.18 eV. Within 1.5 eV of the Fermi level it is lowest (0.37) at +0.30 eV."]}, "run_times": {"this_property": ["Our DFT code, r²SCAN single point with density of states, 2 runs (5 atoms, 576 k-points, 3,600-point k-mesh for the density of states): 37 to 45 s each on 16 vCPUs (Intel Xeon).", "Of these, the runs added for the analysis of the shells (methods run: r²SCAN) used 9.9 vCPU-minutes.", "Of these, the runs added for the analysis of the Fermi level (methods run: r²SCAN) used 12 vCPU-minutes.", "A calculation may also rest on runs that weren't added for it."]}}